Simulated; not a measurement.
{"formula": "Zr2TiZnC", "space_group": "P4/mmm", "property": "relaxed structure and formation energy", "method": {"name": "r²SCAN", "program": "dft", "known_error": "On alloys and other crystals with few anions or none in our tests, it missed measured formation enthalpies by 0.05 eV per atom and volumes by 1.5% on average. Its competing phases and elements may have used any of our builds. Put on one zero, their energies agreed within 0.13 meV per atom in nine of ten, but about one magnetic run in fifty ended in another state."}, "notes": ["A learned potential took the relaxation's first steps, and DFT finished it. No distortion of lower symmetry was looked for, except any that an order of spins or orbitals brings, so the crystal may be unstable against one.", "The hull is built from a list of measured and predicted phases of these elements, in the same method. Most of those were relaxed by a learned potential and then loosely by DFT, which in a few left the potential's cell as it was.", "In our tests the cohesive energies of 22 transition metals missed by 0.4 eV per atom on average, and a compound carries its elements' errors in proportion.", "The states at the Fermi level are averaged over about 0.1 eV.", "Our list of phases has no other structure of this formula, so none was compared."], "caution": "Some of these results are doubtful; see the notes after them.", "values": {"formation_energy_eV_per_atom": -0.515, "energy_above_hull_meV_per_atom": 73, "cohesive_energy_eV_per_atom": 5.55, "band_gap_eV": 0.0, "states_at_fermi_level_per_eV_per_atom": 0.33, "unenhanced_sommerfeld_coefficient_mJ_per_K2_per_mol_of_atoms": 0.78, "density_g_per_cm3": 6.01, "volume_Å3_per_atom": 17.0, "magnetic_order": "antiferromagnetic", "kind_of_order_is_decided_in_this_method": true, "net_moment_μB_per_formula_unit": 0.0, "dimensions_of_bonding": 3, "is_polar": false, "nearest_neighbours_Å": {"Ti–C": 2.09, "Zr–C": 2.26, "Zr–Zn": 3.07}, "neighbours": {"Zr": "2 C at 2.26 Å (180° apart), 4 Ti at 3.07 Å, 4 Zn at 3.07 Å and 4 Zr at 3.19 Å", "Ti": "2 C at 2.09 Å (180° apart), 8 Zr at 3.07 Å and 4 Zn at 3.19 Å", "Zn": "8 Zr at 3.07 Å and 4 Ti at 3.19 Å [cuboctahedron]", "C": "2 Ti at 2.09 Å and 4 Zr at 2.26 Å [CTi₂Zr₄ octahedron]"}, "lowest_mixture_of_other_formulas": [{"formula": "Zr3ZnC", "space_group": "Cmcm", "share_of_atoms": 0.5, "formation_energy_eV_per_atom": -0.595, "structure_is_from": "Alexandria"}, {"formula": "Ti3C2", "space_group": "Fddd", "share_of_atoms": 0.25, "formation_energy_eV_per_atom": -0.903, "structure_is_from": "Alexandria"}, {"formula": "ZrZn", "space_group": "Pm-3m", "share_of_atoms": 0.2, "formation_energy_eV_per_atom": -0.322, "structure_is_from": "the Materials Project"}, {"formula": "Ti", "share_of_atoms": 0.05}], "energy_above_that_mixture_meV_per_atom": 73}, "structure": {"cell": {"a": 4.513, "c": 4.172}, "sites": [["Zr", "2e", 0, 0.5, 0.5], ["Ti", "1a", 0, 0, 0], ["Zn", "1c", 0.5, 0.5, 0], ["C", "1b", 0, 0, 0.5]], "relaxed_in": "r²SCAN", "before_relaxation": {"source": "a calculated one from the Alexandria database", "space_group": "P4/mmm", "cell": {"a": 4.53, "c": 4.192}, "sites": [["Zr", "2e", 0, 0.5, 0.5], ["Ti", "1a", 0, 0, 0], ["Zn", "1c", 0.5, 0.5, 0], ["C", "1b", 0, 0, 0.5]]}}, "notes_on_the_results": {"notes": ["The formation energy is relative to ω-Zr (lower in r²SCAN than its usual form), ω-Ti (lower in r²SCAN than its usual form), hcp Zn and graphite.", "Only some starts reach its moments, and DFT often gives such a metal moments that the real one lacks, so this one's may not be real."]}, "run_times": {"relaxation_and_ground_state": ["The learned potential PET-MAD, first guess at the structure, which DFT may not use (5 atoms): 14 s on 4 vCPUs (AMD EPYC).", "r²SCAN single point, 15 runs: from 6 s (5 atoms, 1,008 k-points) to 39 s (10 atoms, 192 k-points, spin-polarised, light settings) on 4 vCPUs, summing to 3.5 min.", "r²SCAN relaxation, 3 runs (5 atoms, 432 k-points): from 10 s (4 steps) to 20 s (spin-polarised, 5 steps) on 4 vCPUs, summing to 45 s.", "r²SCAN relaxation (10 atoms, 8×8×8 k-mesh, spin-polarised, 4 steps): 16 s on 16 vCPUs (AMD EPYC).", "r²SCAN single point with band energies (10 atoms, 8×8×8 k-mesh, bands at 145 k-points, spin-polarised): 17 s on 16 vCPUs (AMD EPYC).", "Together these used 27 vCPU-minutes."]}}